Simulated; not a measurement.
{"formula": "YRh5As2", "space_group": "Immm", "property": "plasma frequency and Fermi velocity", "method": {"name": "r²SCAN", "program": "The DFT code and BoltzTraP2 26.3.1", "known_error": "In our tests on 28 metals, its plasma frequencies missed the measured ones by 13% in the median and were mostly too high, most of all in the magnets Fe and FeSn, at 1.7 and 2.6 times the measured."}, "notes": ["BoltzTraP2 interpolated the bands from 645 irreducible k-points. The sums over the Fermi surface are at 300 K, without spin–orbit coupling. The plasma frequency is Drude's, unscreened. All electrons are taken to have one mean free path λ, which isn't calculated. Correlations that make electrons heavier are left out."], "values": {"plasma_frequency_eV": 3.49, "rms_fermi_velocity_1e5_m_per_s": 3.48, "resistivity_times_mean_free_path_1e-16_ohm_m2": 15.2, "lowest_plasma_frequency_eV": 3.16, "highest_plasma_frequency_eV": 3.91, "resistivity_times_mean_free_path_along_best_axis_1e-16_ohm_m2": 13.2, "resistivity_times_mean_free_path_along_worst_axis_1e-16_ohm_m2": 16.9}, "structure": {"cell": {"a": 3.883, "b": 6.942, "c": 9.602}, "sites": [["Y", "2a", 0, 0, 0], ["Rh", "2d", 0.5, 0, 0.5], ["Rh", "8l", 0, 0.1983, 0.3562], ["As", "4j", 0.5, 0, 0.2523]], "relaxed_in": "r²SCAN", "starting_structure": "a calculated one from the Alexandria database"}, "ground_state": {"method": "r²SCAN", "program": "dft", "energy_above_hull_meV_per_atom": 35, "magnetic_order": "none"}, "notes_on_the_results": {"notes": ["The plasma frequency is 3.91 eV along a, 3.36 along b and 3.16 along c, with a root mean square of 3.49. On their own k-mesh, these sums have 0.62 states per eV and atom at the Fermi level.", "The resistivity times λ is 13.2 × 10⁻¹⁶ Ω m² along a, 16.2 along b and 16.9 along c, with a harmonic mean of 15.2."]}, "run_times": {"this_property": ["r²SCAN single point with band energies (8 atoms, 320 k-points, bands at 98 k-points): 18 s on 4 vCPUs (AMD EPYC).", "r²SCAN single point with band energies, 4 runs (8 atoms, 320 k-points): from 12 s (bands at 268 k-points) to 19 s (bands at 645 k-points) on 16 vCPUs (AMD EPYC), summing to 57 s.", "BoltzTraP2, band interpolation and Boltzmann transport, 3 runs (8 atoms): from 3 s (5 bands, 98 irreducible k-points) to 5 s (6 bands, 645 irreducible k-points) on 4 vCPUs (AMD EPYC), summing to 11 s.", "Together these used 17 vCPU-minutes."]}}